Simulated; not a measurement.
{"what": "Modifying a surface, as before an etch: added Br, on bare GaAs(110)", "coverage": "4 Br atoms in the cell, which is 3.0 per nm², or 2/3 for each (1×1) cell of the unreconstructed face", "series": "The coverage changes, through 2, 4, 6, 8, 12, 16, 18 and 24 in the cell.", "method": "Plane-wave PAW DFT in our DFT code, with a smooth cutoff centred on 570 eV, a Γ-centred 3×3 mesh, a dipole correction, and Gaussian smearing of 0.02 eV, extrapolated to zero. Slabs and gases were relaxed in r²SCAN+rVV10. RPBE, rev-vdW-DF2 and HSE06 are single points on the r²SCAN+rVV10 structures and lattice, and of those only rev-vdW-DF2 has dispersion. The cell keeps the untreated lattice, so a modified layer can be strained. Energies have no zero-point, thermal or spin–orbit terms, and none is a barrier. Each slab's energy had a search for lower electronic states, spin-polarised ones included (a lighter one in HSE06). Each gas is the lowest of a few shapes, in each functional's own lowest spin, which needn't be the measured ground state.", "starting_surface": "Ga₃₀As₃₀, over 135.3 Å². The slab was cut from the bulk crystal, with 5 atomic layers and a bare, relaxed back. The lowest 2 are held.", "search": "Basin hopping with short anneals, on the learned potentials PET-MAD-XS and PET-MAD-S (1.6), which have no spin, tried 4,962 structures, with the added atoms on the surface, in its bonds and beneath it. From the lowest, 200 more were tried on another learned potential. The lowest structures on like materials and with other added elements were also tried here, first on a learned potential. The structure shown was missed by this coverage's own search, and made from the lowest with another element in the added one's place. The surface's own atoms could move, but none was added or lost. A structure didn't count if a molecule had come off, if two like added atoms had bonded, if one lay among the held atoms, or if it stood over 6 Å above the starting top. DFT calculated 20 of them and relaxed 12, with PET-MAD-S choosing the optimiser's steps. The lowest in this cell needn't be the real surface's form, nor one that it can reach.", "known_errors": "This kind's check against measurements passed for structures, and missed for energies and levels. In r²SCAN+rVV10, 25 bond lengths of adatoms on metals, Si and Ge were off by a mean 1.3% (0.03 Å), and the commonest site was right in all 30 layers, though for I on Ni(100) the lowest structure was a rebuilt one, and not the measured overlayer. It overbound H, O, Cl and I on metals by a mean 12% of the bond to the free atom (0.41 eV in 14 cases, against a mark of 8%), and by 28% in the four with a halogen. On those 14, rev-vdW-DF2 erred by 12% and RPBE by 5%. They take the lowest calculated coverage, which can be below the measured one. In r²SCAN+rVV10, eight changes of a work function, ionisation energy or electron affinity were off by a mean 38% (0.51 eV, against a mark of 25%), and 11 of 12 measured signs were right. The largest error was 87% (2.6 eV), for O on diamond, where the search found a rebuilt layer that the real surface needn't have. No binding energy was checked on a semiconductor. Against nine measured enthalpies of reactions among main-group gases, the bare electronic energies were off by a mean 2% (0.16 eV) in r²SCAN+rVV10, 8% in RPBE, 5% in rev-vdW-DF2 and 2% in HSE06. Against four of tungsten's fluorides, which also lack spin–orbit coupling, r²SCAN+rVV10 overbound by a mean 7% (0.9 eV). Removal energies haven't been checked against measurements, and aren't etch rates. They can jump by several eV between coverages, with how well the hole heals. Of about 1,600 whose remaining atoms another calculation also reached, a fifth were over 10% lower with the rest in its lowest known form. RPBE's removal energies can be far below the others'. In one test each on Si, TiN and HfO₂, relaxing the slabs in RPBE at its own volume raised them by 1, 5 and 19% (up to 0.65 eV), which closed under a fifth of that difference. A second search, twice as hard and from another seed, ended over 0.05 eV a cell above or below the first in 3 of 78 plain overlayers, and in 33 of 76 rebuilt layers. Those 33 differed by a median 3% of the mean reaction energy (0.04 eV), and four by over 10%. On the same structures and one k-point, VASP differed from our DFT code by a mean 0.7% in both 173 reaction energies (0.01 eV) and 100 removal energies (0.03 eV). Lower structures can still have been missed. A rebuilt layer's shift of levels depends on the structure that its search ended in, which all the methods share. In 76 such layers a second search moved it by a mean 22% (0.24 eV) in r²SCAN+rVV10, and by up to 2 eV, with a change of sign. It moved 78 plain overlayers' shifts by a mean 4%, and seven of those by 0.05 to 0.5 eV.", "lowest_structure_in_r²SCAN+rVV10": "Back bonds broken in the cell: 4. Added atoms that lie beneath a neighbour: 0. Atoms other than H, N, O, S and halogens that lie over 1.2 Å from the starting places that they best match: 1 As (up to 3.0 Å) and 1 Ga (up to 3.5 Å; 1 lifted by over 1.5 Å, and at most 1.8). New bonds among the surface's own atoms: 2 As–As and 1 As–Ga.", "reaction_energies_eV (negative is downhill)": [{"reaction": "1/2 Br₂(g) → Br(surface)", "mean_from_the_starting_surface": {"r²SCAN+rVV10": -1.75, "RPBE": -1.23, "rev-vdW-DF2": -1.58, "HSE06": -1.49}, "methods_on_its_sign": "they agree", "mean_from_2_to_4_in_the_cell": {"r²SCAN+rVV10": -2.02, "RPBE": -1.46, "rev-vdW-DF2": -1.82, "HSE06": -1.76}}, {"reaction": "Br(g) → Br(surface)", "mean_from_the_starting_surface": {"r²SCAN+rVV10": -2.91, "RPBE": -2.35, "rev-vdW-DF2": -2.82, "HSE06": -2.63}, "methods_on_its_sign": "they agree"}, {"reaction": "HBr(g) → Br(surface) + 1/2 H₂(g)", "mean_from_the_starting_surface": {"r²SCAN+rVV10": -1.22, "RPBE": -0.75, "rev-vdW-DF2": -1.14, "HSE06": -0.95}, "methods_on_its_sign": "they agree"}], "taking_off_an_atom": {"about": "The energy to take one atom of the surface into the gas, alone or with ligands from within 5 Å. PET-MAD-S ranked up to 12 unlike atoms that have enough within that reach, mostly with only their own and the nearest others, and DFT relaxed what the easiest of those left behind. That had no further search, so each value is an upper bound on its reaction's energy in this cell. A lone atom was taken from a modified site. Bonds and moves are net changes, since a like atom can drop into the hole. Only these products were tried.", "from_this_surface": [{"leaves_as": "GaBr(g)", "its_unpaired_electrons_in_r²SCAN+rVV10": 0, "energy_eV": {"r²SCAN+rVV10": 2.92, "RPBE": 1.65, "rev-vdW-DF2": 2.25, "HSE06": 2.55}, "methods_on_the_sign": "they agree", "bonds_cut": {"As–Ga": 2, "Ga–Br": 1}, "its_ligands": "It had 1 of its 1 ligand already.", "atoms_tried": 11, "largest_move_of_the_rest_Å": 0.39}, {"leaves_as": "GaBr₃(g)", "its_unpaired_electrons_in_r²SCAN+rVV10": 0, "energy_eV": {"r²SCAN+rVV10": 4.5, "RPBE": 2.61, "rev-vdW-DF2": 3.89, "HSE06": 3.74}, "methods_on_the_sign": "they agree", "bonds_cut": {"As–Ga": 2, "Ga–Br": 2}, "its_ligands": "It had 2 of its 3 ligands, and took 1 from other atoms.", "atoms_tried": 1, "largest_move_of_the_rest_Å": 0.69, "with_the_rest_in_its_lowest_known_form": {"about": "Another calculation reached a lower structure of the remaining atoms, by taking GaBr off the surface with added Br (2 in the cell). Getting there from this one may take several hops, which weren't calculated.", "energy_eV": {"r²SCAN+rVV10": 3.14, "RPBE": 1.25, "rev-vdW-DF2": 2.65, "HSE06": 2.3}}}, {"leaves_as": "AsBr₃(g)", "its_unpaired_electrons_in_r²SCAN+rVV10": 0, "energy_eV": {"r²SCAN+rVV10": 4.87, "RPBE": 2.89, "rev-vdW-DF2": 4.0, "HSE06": 4.09}, "methods_on_the_sign": "they agree", "bonds_cut": {"As–As": 2, "As–Ga": 1, "Ga–Br": 4}, "net_bonds_gained_by_the_rest": {"As–Ga": 1}, "its_ligands": "It had none of its 3 ligands, and took 3 from other atoms.", "atoms_tried": 2, "largest_move_of_the_rest_Å": 3.34}], "from_the_starting_surface": [{"leaves_as": "Ga(g)", "its_unpaired_electrons_in_r²SCAN+rVV10": 1, "energy_eV": {"r²SCAN+rVV10": 5.01, "RPBE": 3.89, "rev-vdW-DF2": 4.36, "HSE06": 4.7}, "methods_on_the_sign": "they agree", "bonds_cut": {"As–Ga": 3}, "net_bonds_gained_by_the_rest": {"As–As": 1}, "atoms_tried": 2, "largest_move_of_the_rest_Å": 1.27}]}, "the_modified_layer": {"about": "All in r²SCAN+rVV10, as means over each group. For the surface's own atoms, two numbers are the values before and after the modification. Bonds are judged by distance. A back bond joins two of the starting surface's atoms, other than H and terminal groups, and counts as broken once it's 25% longer or another atom has gone into it. ICOHP (more negative for a stronger covalent bond, and not a bond energy) and the bond order ICOBI come from our DFT code's own, still provisional projection, and compare only between bonds of the same elements. Bader's charges are left out where their basins are in doubt. Löwdin's depend on the projection, and show only trends.", "added_atoms": [{"atoms": "2 Br, bonded to 1 Ga", "height_over_those_Å": 1.97, "Bader_charge_e": -0.53, "Löwdin_charge_e": -0.21, "Br–Ga": {"length_Å": 2.313, "ICOHP_eV": -6.25, "ICOBI": 0.95}}, {"atoms": "2 Br, bonded to 2 Ga", "height_over_those_Å": 1.16, "Bader_charge_e": -0.52, "Löwdin_charge_e": -0.06, "Br–Ga": {"length_Å": 2.522, "range_Å": [2.45, 2.63], "ICOHP_eV": -3.93, "ICOBI": 0.59}}], "lowest_and_highest_added_atom_over_the_starting_top_Å": [-0.24, 3.13], "mean_distance_to_the_nearest_like_added_atom_Å": {"Br": 3.79}, "the_surface's_atoms": [{"atoms": "2 Ga, bonded to 1 Br of the added atoms", "rise_Å": 0.04, "Bader_charge_e": [0.7, 0.84], "change_of_Löwdin_charge_e": 0.01, "back_bonds_an_atom": {"before": 3.5, "kept": 3.0, "broken": 0.5}, "kept_back_bonds": {"to": "As", "length_Å": [2.438, 2.43], "ICOHP_eV": [-5.17, -5.14], "ICOBI": [0.862, 0.843]}}, {"atoms": "1 Ga, bonded to 2 Br of the added atoms", "rise_Å": 0.43, "Bader_charge_e": [0.68, 0.98], "change_of_Löwdin_charge_e": 0.03, "back_bonds_an_atom": {"before": 3.0, "kept": 2.0, "broken": 1.0}, "kept_back_bonds": {"to": "As", "length_Å": [2.415, 2.421], "ICOHP_eV": [-5.4, -5.22], "ICOBI": [0.914, 0.857]}}, {"atoms": "1 lifted Ga, bonded to 2 Br of the added atoms", "rise_Å": 1.77, "Bader_charge_e": [0.68, 1.0], "change_of_Löwdin_charge_e": 0.02, "back_bonds_an_atom": {"before": 3.0, "kept": 1.0, "broken": 2.0, "new": {"As": 1.0}}, "kept_back_bonds": {"to": "As", "length_Å": [2.417, 2.478], "ICOHP_eV": [-5.55, -4.85], "ICOBI": [0.987, 0.845]}}], "broken_back_bonds_in_the_cell": 4}, "levels_eV": {"about": "The edges are the highest filled and lowest empty levels on the mesh, from the vacuum over the top face. The whole slab's are often states of its untreated back, so the upper half's take only levels with a third or more of their weight above about the starting slab's middle, and can jump by 1 eV or more as a level crosses that share. They are a thin slab's, which may be surface states, and aren't the bulk's ionisation energy or electron affinity.", "edges": {"r²SCAN+rVV10": {"before": {"whole_slab": [-5.17, -4.08], "upper_half": [-5.17, -4.08]}, "after": {"whole_slab": [-5.95, -4.76], "upper_half": [-5.95, -4.76]}}, "HSE06": {"before": {"whole_slab": [-5.33, -3.91], "upper_half": [-5.33, -3.91]}, "after": {"whole_slab": [-6.15, -4.62], "upper_half": [-6.15, -4.35]}}}, "rise_of_the_vacuum_level_over_the_held_atoms'_potential": {"r²SCAN+rVV10": 0.76, "RPBE": 0.76, "rev-vdW-DF2": 0.74, "HSE06": 0.81}}, "other_structures": {"others_that_r²SCAN+rVV10_relaxed_to_within_0.01_to_0.2_eV_a_cell": 0, "some_with_other_sites_or_bonds (which needn't be the next lowest)": [{"r²SCAN+rVV10_energy_above_this_one_eV_a_cell": 0.46, "added_atoms": "2 Br bonded to 1 Ga; 1 Br bonded to 1 As and 1 Ga; 1 Br bonded to 2 Ga. Broken bonds of the surface's own: 2. New ones: 1."}, {"r²SCAN+rVV10_energy_above_this_one_eV_a_cell": 1.06, "added_atoms": "2 Br bonded to 1 As; 2 Br bonded to 1 Ga. Broken bonds of the surface's own: 0."}]}, "structure": {"about": "Relaxed in r²SCAN+rVV10, in Cartesian Å, and without its 36 deepest atoms.", "cell": [[11.98, 0.0, 0.0], [0.0, 11.295, 0.0], [0.0, 0.0, 28.0]], "added": ["Br 0.71 2.87 13.59", "Br 8.26 4.53 12.12", "Br 3.91 4.30 12.07", "Br 9.70 7.43 10.22"], "others": ["Ga 1.63 3.48 11.56", "As 9.99 1.61 10.52", "As 5.92 7.31 10.50", "As 6.04 1.62 10.49", "As 0.27 5.24 10.45", "As 1.92 7.06 10.45", "Ga 7.69 5.73 10.22", "As 2.01 1.42 10.21", "Ga 4.01 5.88 10.09", "Ga 8.01 0.42 9.79", "Ga 4.16 0.34 9.77", "Ga 11.86 0.34 9.77", "Ga 10.02 2.82 8.35", "Ga 1.94 8.29 8.34", "Ga 5.95 8.37 8.33", "Ga 6.03 2.82 8.30", "As 8.02 4.27 8.27", "As 4.03 4.25 8.25", "As 3.93 9.79 8.24", "As 0.10 4.19 8.24", "As 0.00 9.82 8.21", "As 7.88 9.92 8.18", "Ga 2.08 2.78 8.13", "Ga 9.89 8.60 8.08"]}, "run_times": ["r²SCAN+rVV10 relaxation of the starting surface in our DFT code, with other functionals' single points (60 atoms): 781 s on 16 vCPUs (AMD EPYC).", "r²SCAN+rVV10 relaxations of a gas in our DFT code, with other functionals' single points, 8 runs (1 to 4 atoms): 29 to 657 s each on 8 vCPUs (AMD EPYC, Intel Xeon).", "relaxations with the treatment undone, on the learned potential PET-MAD-S (1.6): 41 s on 16 vCPUs (AMD EPYC 9755).", "r²SCAN+rVV10 relaxations of the surfaces that products leave behind, in our DFT code, with other functionals' single points (59 atoms): 2,454 s on 16 vCPUs (AMD EPYC).", "HSE06 single points in our DFT code, from r²SCAN+rVV10's states (60 atoms): 89 s on one H200.", "basin hopping on the learned potentials PET-MAD-XS and PET-MAD-S (1.6), 2 runs (64 atoms): 528 to 538 s each on 16 vCPUs (Intel Xeon).", "random changes to structures, with no calculation: 4 s on 4 vCPUs (Intel Xeon).", "relaxations with a learned potential, and not DFT, 4 runs (64 atoms): 1 to 24 s each on one shared H100.", "r²SCAN+rVV10 relaxations of a coverage's candidates in our DFT code, with other functionals' single points, 2 runs (64 atoms): 792 to 5,096 s each on 16 vCPUs (AMD EPYC).", "r²SCAN+rVV10 relaxations of the surfaces that products leave behind, in our DFT code, with other functionals' single points (60 atoms): 8,486 s on 32 vCPUs (AMD EPYC 9755).", "HSE06 single points in our DFT code, from r²SCAN+rVV10's states (62 atoms): 160 s on one H100."]}